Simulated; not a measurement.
{"formula": "BaAgAl2Sn", "space_group": "I4mm", "property": "relaxed structure and formation energy", "method": {"name": "r²SCAN", "program": "dft", "known_error": "On alloys and other crystals with few anions or none in our tests, it missed measured formation enthalpies by 0.05 eV per atom and volumes by 1.5% on average. Its competing phases and elements may have used one too. Put on one zero, their energies agreed within 0.13 meV per atom in nine of ten, but about one magnetic run in fifty ended in another state."}, "notes": ["A learned potential took the relaxation's first steps, and DFT finished it. No distortion of lower symmetry was looked for, except any that an order of spins or orbitals brings, so the crystal may be unstable against one.", "The values with spin–orbit coupling rest on a further run, with no atom moved. All the others leave it out.", "The hull is built from a list of measured and predicted phases of these elements, in the same method. Most of those were relaxed by a learned potential and then loosely by DFT, which in a few left the potential's cell as it was.", "In our tests the cohesive energies of 22 transition metals missed by 0.4 eV per atom on average, and a compound carries its elements' errors in proportion.", "The states at the Fermi level are averaged over about 0.1 eV.", "The formation energy is relative to bcc Ba, fcc Ag, fcc Al and grey Sn.", "Our list of phases has no other structure of this formula, so none was compared.", "r²SCAN puts grey tin, the reference for Sn, about 0.1 eV per atom too far below white tin, the metal (against the real difference in Mehl et al., arXiv:2010.07168). So a metal's formation energy can be about 0.1 eV too high for each Sn atom, as our fit to measured intermetallics also finds, with a wide scatter. That changes its energy above the hull only where elemental Sn is a competing phase."], "structure": {"cell": {"a": 4.556, "c": 12.045}, "sites": [["Ba", "2a", 0, 0, 0], ["Ag", "2a", 0, 0, 0.3696], ["Al", "4b", 0, 0.5, 0.2585], ["Sn", "2a", 0, 0, 0.6132]], "relaxed_in": "r²SCAN", "before_relaxation": {"source": "a guess, made by putting other elements into another crystal's structure, and relaxing or resizing it with learned potentials", "space_group": "I4mm", "cell": {"a": 4.613, "c": 11.729}, "sites": [["Ba", "2a", 0, 0, 0], ["Ag", "2a", 0, 0, 0.3691], ["Al", "4b", 0, 0.5, 0.2585], ["Sn", "2a", 0, 0, 0.615]]}}, "values": {"formation_energy_eV_per_atom": -0.378, "energy_above_hull_meV_per_atom": 6, "cohesive_energy_eV_per_atom": 3.45, "band_gap_eV": 0.0, "states_at_fermi_level_per_eV_per_atom": 0.29, "unenhanced_sommerfeld_coefficient_mJ_per_K2_per_mol_of_atoms": 0.69, "density_g_per_cm3": 5.55, "volume_Å3_per_atom": 25.0, "magnetic_order": "none", "formation_energy_with_spin_orbit_eV_per_atom": -0.38, "band_gap_with_spin_orbit_eV": 0.0, "states_at_fermi_level_with_spin_orbit_per_eV_per_atom": 0.29, "dimensions_of_bonding": 3, "is_polar": true, "nearest_neighbours_Å": {"Ag–Al": 2.64, "Al–Sn": 2.87, "Ba–Sn": 3.5}, "neighbours": {"Ba": "4 Sn at 3.50 Å, 4 Ag at 3.58 Å and 8 Al (4 at 3.69 and 4 at 3.86 Å)", "Ag": "4 Al at 2.64 Å, 1 Sn at 2.93 Å and 4 Ba at 3.58 Å", "Al": "2 Ag at 2.64 Å, 2 Sn at 2.87 Å, 4 Al at 3.22 Å and 4 Ba (2 at 3.69 and 2 at 3.86 Å) [distorted cuboctahedron]", "Sn": "4 Al at 2.87 Å, 1 Ag at 2.93 Å and 4 Ba at 3.50 Å"}, "lowest_mixture_of_other_formulas": [{"formula": "Ba2Ag5Al5", "space_group": "Amm2", "share_of_atoms": 0.48, "formation_energy_eV_per_atom": -0.306, "structure_is_from": "the Materials Project"}, {"formula": "BaSn2", "space_group": "P-3m1", "share_of_atoms": 0.18, "formation_energy_eV_per_atom": -0.696, "structure_is_from": "the Materials Project"}, {"formula": "Ba3Al2Sn4", "space_group": "C2/m", "share_of_atoms": 0.18, "formation_energy_eV_per_atom": -0.622, "structure_is_from": "OQMD"}, {"formula": "Al", "share_of_atoms": 0.16}], "energy_above_that_mixture_meV_per_atom": 6}, "notes_on_the_results": {"notes": ["The relaxed crystal is itself among the listed phases, one built by analogy with a form of BaAgIn₂Sn.", "No moments survive from a start with parallel spins."]}, "run_times": {"relaxation_and_ground_state": ["The learned potential PET-MAD, first guess at the structure, which DFT may not use (5 atoms): 14 s on 4 vCPUs (AMD EPYC).", "r²SCAN single point, 4 runs (5 atoms): from 7 s (243 k-points, light settings) to 13 s (864 k-points) on 4 vCPUs (AMD EPYC), summing to 38 s.", "r²SCAN relaxation (5 atoms, 288 k-points, 6 steps): 18 s on 4 vCPUs (AMD EPYC).", "r²SCAN relaxation (5 atoms, 864 k-points, 4 steps): 10 s on 16 vCPUs (AMD EPYC).", "r²SCAN single point with band energies (5 atoms, 400 k-points, bands at 153 k-points): 28 s on 4 vCPUs (AMD EPYC).", "r²SCAN single point with density of states (5 atoms, 147 k-points, 1,176-point k-mesh for the density of states): 20 s on 4 vCPUs (AMD EPYC).", "r²SCAN+SOC single point with density of states (5 atoms, 147 k-points, 1,176-point k-mesh for the density of states): 15 s on 16 vCPUs (AMD EPYC).", "Together these used 15 vCPU-minutes."]}}